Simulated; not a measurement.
{"formula": "Na3Sr3AlAs4", "space_group": "P6_3mc", "property": "electric field gradients and quadrupole couplings", "method": {"name": "r²SCAN+rVV10", "program": "dft", "known_error": "In our tests on 74 crystals, 83 quadrupole couplings of various elements lay typically 10% from the measured ones, and within 25% four times in five, though small ones can be far off."}, "notes": ["The gradients are for atoms at rest. Vzz is the tensor's principal value of largest size. A coupling is the size of eQVzz/h, for the isotope's tabulated quadrupole moment Q (Stone, IAEA, INDC(NDS)-0833, 2021). A site's number counts its element's sites in the structure's order.", "The remaining notes are on the crystal's structure and ground state.", "The gap in r²SCAN+rVV10 is typically 20 to 30% too narrow, by our tests."], "caution": "Some of these results are doubtful; see the notes after them.", "structure": {"cell": {"a": 9.569, "c": 7.526}, "sites": [["Na", "6c", 0.1344, 0.8656, 0], ["Sr", "6c", 0.4764, 0.5236, 0.3325], ["Al", "2b", "1/3", "2/3", 0.7085], ["As", "2b", "1/3", "2/3", 0.047], ["As", "6c", 0.1895, 0.8105, 0.6128]], "relaxed_in": "r²SCAN+rVV10", "starting_structure": "a guess, made by putting other elements into another crystal's structure, and relaxing or resizing it with learned potentials"}, "values": {"sites": {"Na": {"Vzz_1e21_V_per_m2": 1.09, "asymmetry": 0.8, "isotope": "23Na", "quadrupole_coupling_size_MHz": 2.74, "highest_NQR_line_MHz": 1.51}, "Sr": {"Vzz_1e21_V_per_m2": -3.16, "asymmetry": 0.76, "isotope": "87Sr", "quadrupole_coupling_size_MHz": 23.3, "highest_NQR_line_MHz": 3.69}, "Al": {"Vzz_1e21_V_per_m2": 0.9, "asymmetry": 0.0, "isotope": "27Al", "quadrupole_coupling_size_MHz": 3.2, "highest_NQR_line_MHz": 0.959}, "As1": {"Vzz_1e21_V_per_m2": 4.04, "asymmetry": 0.0, "Vzz_axis": "along c (towards a neighbouring Al)", "isotope": "75As", "quadrupole_coupling_size_MHz": 30.3, "highest_NQR_line_MHz": 15.2}, "As2": {"Vzz_1e21_V_per_m2": 9.23, "asymmetry": 0.03, "Vzz_axis": "towards a neighbouring Al", "isotope": "75As", "quadrupole_coupling_size_MHz": 69.4, "highest_NQR_line_MHz": 34.7}}}, "ground_state": {"method": "r²SCAN+rVV10", "program": "dft", "energy_above_hull_meV_per_atom": 0, "magnetic_order": "none"}, "notes_on_the_results": {"notes": ["By Löwdin's projections, As1's p orbital along the axis of Vzz holds 1.27 electrons, and the two across it 1.44 each on average; As2's p orbital along the axis of Vzz holds 1.30 electrons, and the two across it 1.48 each on average. These counts move charge from anions to cations, so they compare only between sites with like neighbours, and to about 0.03 electron. In our tests an imbalance of under 0.2 electron followed the gradient poorly.", "Where the asymmetry is near 1, Vzz's sign and axis say little."]}, "run_times": {"this_property": ["r²SCAN+rVV10 single point with electric field gradients (22 atoms, 80 k-points): 72 s on 4 vCPUs (Intel Xeon).", "r²SCAN+rVV10 single point (22 atoms, 80 k-points): 84 s on 4 vCPUs (Intel Xeon).", "Together these used 10 vCPU-minutes."]}}